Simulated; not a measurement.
{"formula": "Fe2VSn", "space_group": "Fm-3m", "property": "magnetic ground state among collinear orders", "method": {"name": "r²SCAN", "program": "dft", "known_error": "On metals of V to Ni other than oxides and halides in our tests, it told rightly whether a magnet has a net moment or is an antiferromagnet in 82 of 96, made strong magnets' net moments 14% too large on average, and gave moments to 13 of 22 that have no magnetic order. Its competing phases and elements may have used one too. Put on one zero, their energies agreed within 0.13 meV per atom in nine of ten, but about one magnetic run in fifty ended in another state."}, "notes": ["The moments are spins alone, and a site's is that within a sphere whose radius is about 0.4 of its atom's shortest bond.", "The values with spin–orbit coupling rest on a further run, with no atom moved and the spins started along c. All the others leave it out.", "r²SCAN puts the magnetic metals Cr, Fe and Co too low in energy beside many of their compounds, so one that has been made can seem unstable, most of all where that element is among its competing phases. r²SCAN puts grey tin, the reference for Sn, about 0.1 eV per atom too far below white tin, the metal (against the real difference in Mehl et al., arXiv:2010.07168). So a metal's formation energy can be about 0.1 eV too high for each Sn atom, as our fit to measured intermetallics also finds, with a wide scatter. That changes its energy above the hull only where elemental Sn is a competing phase.", "r²SCAN can give a metal moments that are too large, or that the real one lacks, and can choose the wrong order."], "caution": "Some of these results are doubtful; see the notes after them.", "structure": {"cell": {"a": 6.038}, "sites": [["Fe", "8c", 0.25, 0.25, 0.25], ["V", "4a", 0, 0, 0], ["Sn", "4b", 0.5, 0.5, 0.5]], "relaxed_in": "r²SCAN", "starting_structure": "a measured one from the Crystallography Open Database"}, "values": {"magnetic_order": "antiferromagnetic", "kind_of_order_is_decided_in_this_method": true, "net_moment_μB_per_formula_unit": 0.0, "site_moments_μB": {"Fe": [2.21, -2.21]}, "with_spin_orbit": {"sizes_of_spin_moments_μB": {"Fe": 2.21}}, "without_it_on_the_same_k_points": {"sizes_of_spin_moments_μB": {"Fe": 2.21}}, "list_of_orders": [{"order": "the ground state's order (spins opposed in 1/3 of the Fe–Fe pairs at 3.04 Å)", "energy_meV_per_magnetic_atom": -83}, {"order": "spins opposed in half of the Fe–Fe pairs at 3.04 Å", "energy_meV_per_magnetic_atom": -69}, {"order": "Fe opposed to V (spins opposed in all of the Fe–V pairs at 2.64 Å and none of the Fe–Fe pairs at 3.04 Å) (1.3 μB on V)", "energy_meV_per_magnetic_atom": 0}]}, "ground_state": {"method": "r²SCAN", "program": "dft", "energy_above_hull_meV_per_atom": 142}, "notes_on_the_results": {"notes": ["By their coarse meshes of k-points, the list's energies can be several meV off.", "Spins are opposed in 1/3 of the Fe–Fe pairs at 3.02 Å and in 2/3 at 4.27 Å. The spins form alternating (100) layers, 3.0 Å apart.", "This is the lowest state found from nine collinear starts. The list's distances and energies, per Fe, are from rougher runs with fewer k-points, on the structure relaxed from parallel spins. With the two compared states relaxed and with the full k-points, this state lies 95 meV per Fe below the state that parallel spins led to. Some spins of a parallel start turned over by themselves, so there is no relaxed parallel state to compare with. The list leaves out further states, from +74 up.", "In its magnetic order, a distortion strains the crystal by up to 1.8%, which is averaged out in the structure that is given."]}}